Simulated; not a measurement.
{"formula": "Sr2In17", "space_group": "R-3m", "property": "plasma frequency and Fermi velocity", "method": {"name": "r²SCAN", "program": "The DFT code and BoltzTraP2 26.3.1", "known_error": "In our tests on 28 metals, its plasma frequencies missed the measured ones by 13% in the median and were mostly too high, most of all in the magnets Fe and FeSn, at 1.7 and 2.6 times the measured."}, "notes": ["BoltzTraP2 interpolated the bands from 2496 irreducible k-points. The sums over the Fermi surface are at 300 K, without spin–orbit coupling. The plasma frequency is Drude's, unscreened. All electrons are taken to have one mean free path λ, which isn't calculated. Correlations that make electrons heavier are left out."], "caution": "The crystal's structure or ground state is in some doubt; see the notes after the results.", "values": {"plasma_frequency_eV": 4.33, "rms_fermi_velocity_1e5_m_per_s": 7.26, "resistivity_times_mean_free_path_1e-16_ohm_m2": 20.2, "lowest_plasma_frequency_eV": 4.3, "highest_plasma_frequency_eV": 4.41, "resistivity_times_mean_free_path_along_best_axis_1e-16_ohm_m2": 19.7, "resistivity_times_mean_free_path_along_worst_axis_1e-16_ohm_m2": 20.4}, "structure": {"cell": {"a": 9.614, "c": 19.732}, "sites": [["Sr", "6c", 0, 0, 0.2832], ["In", "6c", 0, 0, 0.1018], ["In", "9d", 0.5, 0, 0.5], ["In", "18f", 0.2963, 0, 0], ["In", "18h", 0.1208, 0.8792, 0.4438]], "relaxed_in": "r²SCAN", "starting_structure": "a calculated one from the Alexandria database"}, "ground_state": {"method": "r²SCAN", "program": "dft", "energy_above_hull_meV_per_atom": 40, "magnetic_order": "none"}, "notes_on_the_results": {"notes": ["The plasma frequency is 4.30 eV in the ab plane and 4.41 along c, with a root mean square of 4.33. On their own k-mesh, these sums have 0.38 states per eV and atom at the Fermi level.", "The resistivity times λ is 20.4 × 10⁻¹⁶ Ω m² in the ab plane and 19.7 along c, with a harmonic mean of 20.2.", "The remaining notes are on the crystal's structure and ground state.", "The crystal's relaxation moved far from the starting structure."]}, "run_times": {"this_property": ["r²SCAN single point with band energies, 12 runs (19 atoms, 80 k-points): from 23 s (bands at 26 k-points) to 5.1 min (bands at 1,248 k-points) on 16 vCPUs, summing to 23 min.", "BoltzTraP2, band interpolation and Boltzmann transport, 6 runs (19 atoms, 8 bands): from 3 s (26 irreducible k-points) to 68 s (2,496 irreducible k-points) on 4 vCPUs (AMD EPYC), summing to 1.7 min.", "Together these used 6.4 vCPU-hours."]}}